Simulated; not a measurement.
{"formula": "NbCr2", "space_group": "Fd-3m", "property": "the elastic constants, and the bulk, shear and Young's moduli", "method": {"name": "small strains, starting from the crystal as relaxed in BEEF-vdW", "program": "VASP 6.6.1", "run_in": "BEEF-vdW", "as_run": ["VASP strained the relaxed crystal, in BEEF-vdW."], "in_general": "The cell is strained slightly along each independent direction, its atoms are relaxed, and the elastic constants are read from the stresses, in the ground state's own method and magnetic order. The moduli are Hill's means for a dense polycrystal at 0 K. They say how a perfect crystal gives at first, and nothing of when it yields or breaks. Our DFT code, VASP or ABINIT gives the forces and stresses, and our own scripts fit the constants to them. Outside our DFT code they also relax the atoms, and they correct VASP's stress for its cutoff."}, "notes": ["VASP strained the relaxed crystal, in BEEF-vdW."], "structure": {"origin_choice": 2, "cell": {"a": 6.957}, "sites": [["Nb", "8a", 0.125, 0.125, 0.125], ["Cr", "16d", 0.5, 0.5, 0.5]], "relaxed_in": "BEEF-vdW", "starting_structure": "a measured one from the Crystallography Open Database"}, "values": {"bulk_modulus_in_GPa": 225, "shear_modulus_in_GPa": 62, "Young's_modulus_in_GPa": 171}, "notes_on_the_results": {"notes": ["Elastic constants in GPa (atoms relaxed under strains of about 2%): C₁₁ = 296, C₁₂ = 189, C₄₄ = 68.9.", "A polycrystal, by Hill's mean: bulk modulus 225 GPa, shear modulus 62.3 GPa, Young's modulus 171 GPa, Poisson's ratio 0.37."]}, "run_times": {"this_calculation": ["The learned potential PET-OMat, finite-difference Hessian to precondition DFT's relaxation, 2 runs (6 atoms): 12 to 14 s each on 4 vCPUs (AMD EPYC).", "VASP, BEEF-vdW relaxation in a fixed cell for the elastic constants, 2 runs (6 atoms, 14×14×14 k-mesh, 2 steps): 9.0 to 11 min each on 16 vCPUs.", "Together these used 5.4 vCPU-hours."]}}